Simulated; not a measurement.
{"material": "amorphous SiO₂/largely crystalline HfO₂ with an oxide layer of 75% Al and 25% Ba", "family": "dipole layers between amorphous silica and largely crystalline hafnia", "design": {"dopant": "Ba", "codopant": "Al", "share": 75}, "added_cations_1e14_per_cm2": {"Al": 5.44, "Ba": 1.81}, "method": "Learned potentials made this structure. NEP89 quenched the two films, and PET-MAD relaxed them, and then, with every mass set to 25 u, melted the middle of the stack at 5000 K, held it at 3200 K for 4.5 ps, cooled it to 1400 K in 9 ps and then to 100 K, and relaxed it. r²SCAN at 500 eV (PAW, Γ point, dipole correction) then relaxed it for up to 12 steps, towards 0.12 eV/Å. Atoms tagged 0 stayed where the potentials put them, and those tagged 2 moved as one body. The undoped stacks' and crystalline oxides' values were calculated beforehand in the DFT code, with the same PAW files. A threshold shift is the vacuum step of a blank, which is the same stack with a layer of HfO₂, less this stack's.", "check_against_measurements": "This method missed its check: for six elements, differences between mean shifts were 0.32 V off, where 0.25 was allowed and predicting no change gives 0.44. That supports a large change's direction, and not its size. The other quantities are unchecked. Measured with Al alone, in other stacks: +40 mV for each 10¹⁴/cm² (Suarez-Segovia et al., IEEE Electron Device Letters), and +0.12 V for 0.56 nm of its oxide (Zheng et al., IEEE Transactions on Electron Devices, 2022). No measured shift was compared for Ba.", "limits": "There is no silicon channel, gate metal or fixed charge, and the layer was put at the interface by hand. The potentials have no explicit long-range electrostatics. PET-MAD's energies favour large dipoles more than r²SCAN's do, so it probably exaggerates differences between layers. The slab's free faces can set its gap. The melt's height is fixed by an assumed volume for each oxide, which the added thickness mostly repeats.", "note": "This is one small glass. Its step scatters from glass to glass by 0.6 to 1.2 V, depending on the layer, so only the mean of many is a prediction. A state's shares are as the DFT code divides it among the atoms, and another division would give other shares.", "zero_of_the_shifts": "The blank only adds HfO₂ to HfO₂, which should shift nothing, yet its vacuum step lies 0.26 ± 0.05 V from that of the stack with no layer, for an unknown cause. So the zero of these shifts is unsure by about that much, and those from the blank were mostly more negative than the measured ones.", "threshold_shift_of_all_cells_V": {"mean": -0.43, "standard_error": 0.08, "cells": 127, "mean_from_the_stack_with_no_layer": -0.165}, "r2SCAN": {"vacuum_step_hafnia_less_silica_eV": -1.155, "slab_gap_eV": 4.056, "highest_filled_state_shares": {"Si": 0.04, "O": 0.94, "Hf": 0.0, "Ba": 0.02, "Al": 0.0}, "lowest_empty_state_shares": {"Si": 0.08, "O": 0.45, "Hf": 0.44, "Ba": 0.01, "Al": 0.03}, "threshold_shift_V": -0.241, "largest_force_left_eV_per_angstrom": 0.115, "dopants": {"Al": {"effective_coordination_number": 3.72, "oxygen_bond_angstrom": 1.752, "share_of_its_oxygens_on_Si": 0.45, "share_of_its_oxygens_on_Hf": 0.45}, "Ba": {"effective_coordination_number": 5.37, "oxygen_bond_angstrom": 2.731, "share_of_its_oxygens_on_Si": 0.57, "share_of_its_oxygens_on_Hf": 0.29}}, "Si_O_Si_bridges": 42, "oxygens_on_one_Si": 11, "O_O_bonds": 0}, "structure_from_the_learned_potentials": {"cell_angstrom": [10.5, 10.5, 29.0], "elements": "Si O O Si O O O O O O O O O O Si O O O O Si O Si O Si O O O Si O O Si O Si Si O O O O O Si O O Si Si Si Si Si O O O O O O Si Si O O O Si Si Si Si O O O O O O Si Si O O O O Hf O O Hf Hf O O Hf O O O O O Hf Hf O O Hf Hf O O Hf O O O O O Hf O O O Hf Hf Hf O O Hf O O O Hf O O O O O O O O Hf O Hf Hf Hf Hf O O O O O O O O Hf Hf Hf Hf O O O O O O O O Ba Al Al O O Al Al Ba Al O O Al O O", "tags": "1001111100110100100000001010110110011001000101000001100100111100111110012212212222211111122211212111212122211212122211221122112121112212122211111111111111111111111", "positions_angstrom": [[5.461, 5.456, 9.992], [6.033, 1.217, 6.454], [3.886, 8.082, 8.77], [4.264, 4.174, 12.314], [10.168, 2.915, 11.744], [9.671, 7.358, 10.61], [9.885, 1.038, 9.878], [8.848, 5.21, 12.05], [4.447, 2.524, 8.18], [1.002, 2.716, 5.417], [3.143, 3.006, 12.483], [8.365, 3.227, 13.599], [8.086, 0.843, 8.139], [1.576, 7.629, 9.922], [3.244, 1.565, 8.71], [6.092, 9.52, 7.986], [1.143, 6.091, 12.018], [9.304, 9.105, 8.188], [6.905, 5.936, 6.182], [1.547, 9.244, 6.021], [5.449, 5.414, 8.433], [9.769, 4.477, 8.649], [0.288, 3.91, 7.549], [2.596, 6.413, 6.144], [5.778, 3.556, 12.562], [10.462, 9.365, 5.741], [8.424, 9.667, 10.517], [6.982, 0.121, 7.156], [3.794, 5.507, 13.038], [4.362, 4.564, 10.673], [2.14, 1.703, 6.032], [8.308, 0.241, 16.774], [9.182, 8.606, 11.494], [4.805, 9.402, 8.957], [7.857, 9.764, 6.088], [8.883, 3.389, 9.418], [2.569, 8.184, 12.854], [8.753, 5.523, 7.959], [1.642, 5.239, 5.546], [3.13, 1.446, 11.988], [5.622, 3.816, 6.281], [9.032, 7.354, 6.125], [8.516, 5.862, 6.395], [7.102, 2.614, 12.766], [4.952, 2.414, 6.63], [9.181, 2.324, 10.594], [9.152, 8.893, 6.553], [4.192, 6.049, 6.124], [2.104, 0.169, 5.48], [2.278, 7.878, 5.439], [9.487, 4.816, 5.534], [3.105, 1.69, 10.352], [1.955, 0.364, 12.279], [5.515, 5.344, 6.797], [2.284, 7.912, 8.521], [5.232, 9.491, 10.478], [2.138, 6.531, 7.699], [2.01, 1.713, 7.668], [8.95, 10.385, 9.163], [1.492, 9.409, 12.926], [0.558, 6.526, 10.602], [9.601, 4.042, 12.816], [3.814, 0.082, 8.548], [1.738, 9.137, 7.624], [0.261, 5.231, 9.687], [7.72, 2.102, 11.337], [6.476, 6.256, 10.842], [4.281, 0.853, 13.086], [5.186, 1.265, 14.452], [0.465, 4.179, 5.959], [3.65, 2.209, 5.682], [0.944, 5.074, 18.129], [7.225, 10.142, 23.517], [1.977, 3.131, 23.534], [7.108, 8.572, 19.426], [1.978, 10.136, 23.522], [4.421, 6.628, 23.583], [2.089, 8.258, 19.483], [5.85, 3.131, 22.043], [9.665, 3.135, 23.58], [7.225, 3.138, 23.51], [0.605, 10.136, 22.05], [9.666, 6.638, 23.574], [4.69, 2.52, 15.311], [6.011, 4.278, 17.671], [8.282, 10.359, 19.667], [7.233, 8.389, 15.197], [4.509, 3.012, 17.301], [7.025, 4.729, 19.274], [1.977, 6.638, 23.533], [4.421, 3.126, 23.578], [0.607, 3.137, 22.059], [2.424, 4.746, 19.392], [8.305, 2.747, 18.876], [9.99, 4.886, 21.765], [4.383, 10.209, 17.556], [2.014, 8.384, 21.57], [3.227, 9.963, 19.187], [5.844, 10.097, 19.987], [3.27, 4.626, 17.296], [7.262, 8.385, 21.565], [10.104, 6.701, 17.991], [9.988, 8.387, 21.759], [0.703, 6.85, 19.944], [2.017, 4.888, 21.577], [8.52, 8.386, 23.147], [3.269, 1.378, 23.156], [6.937, 1.383, 19.454], [3.303, 6.666, 18.974], [7.263, 4.894, 21.561], [2.066, 1.326, 19.236], [4.42, 10.128, 23.581], [9.854, 6.308, 16.107], [9.666, 10.136, 23.573], [8.516, 1.386, 23.144], [7.26, 1.387, 21.559], [6.144, 9.064, 17.661], [6.402, 6.651, 19.781], [9.989, 1.389, 21.76], [4.734, 1.379, 21.759], [3.377, 2.982, 19.247], [0.227, 4.349, 13.88], [4.739, 4.882, 21.768], [3.269, 8.378, 23.156], [6.016, 3.126, 20.036], [3.271, 6.538, 16.768], [8.517, 4.886, 23.148], [9.697, 10.293, 18.249], [5.851, 10.132, 22.048], [0.918, 3.226, 19.92], [1.954, 6.166, 15.087], [5.04, 6.603, 16.056], [2.013, 1.391, 21.571], [4.737, 8.38, 21.765], [10.44, 3.561, 16.343], [7.227, 6.637, 23.527], [8.9, 8.263, 18.411], [0.608, 6.637, 22.056], [5.856, 6.632, 22.053], [3.272, 4.879, 23.161], [10.096, 3.476, 18.296], [5.44, 10.496, 15.471], [3.35, 8.818, 16.448], [3.068, 1.283, 17.388], [6.658, 1.378, 13.721], [1.417, 7.713, 17.482], [0.762, 10.002, 19.796], [8.025, 8.032, 12.438], [5.643, 1.353, 17.897], [10.173, 1.332, 15.074], [6.481, 6.871, 15.18], [7.582, 6.336, 12.299], [10.492, 9.203, 12.281], [1.302, 9.637, 14.505], [0.395, 5.069, 15.457], [6.985, 9.732, 16.218], [5.388, 8.796, 12.701], [1.616, 8.97, 16.105], [8.882, 5.23, 18.681], [0.408, 9.929, 16.782], [2.308, 6.426, 13.267], [6.589, 6.118, 13.678], [0.304, 1.544, 18.203]]}, "structure_after_r2SCAN": {"cell_angstrom": [10.5, 10.5, 29.0], "elements": "Si O O Si O O O O O O O O O O Si O O O O Si O Si O Si O O O Si O O Si O Si Si O O O O O Si O O Si Si Si Si Si O O O O O O Si Si O O O Si Si Si Si O O O O O O Si Si O O O O Hf O O Hf Hf O O Hf O O O O O Hf Hf O O Hf Hf O O Hf O O O O O Hf O O O Hf Hf Hf O O Hf O O O Hf O O O O O O O O Hf O Hf Hf Hf Hf O O O O O O O O Hf Hf Hf Hf O O O O O O O O Ba Al Al O O Al Al Ba Al O O Al O O", "tags": "1001111100110100100000001010110110011001000101000001100100111100111110012212212222211111122211212111212122211212122211221122112121112212122211111111111111111111111", "positions_angstrom": [[5.142, 5.643, 9.946], [6.033, 1.217, 6.454], [3.886, 8.082, 8.77], [3.864, 4.341, 12.174], [9.856, 2.951, 11.776], [9.543, 7.449, 10.499], [9.735, 1.018, 9.984], [8.502, 5.288, 11.83], [4.447, 2.524, 8.18], [1.002, 2.716, 5.417], [2.737, 3.172, 12.333], [7.935, 3.417, 13.451], [8.086, 0.843, 8.139], [1.524, 7.656, 9.901], [3.244, 1.565, 8.71], [6.092, 9.52, 7.986], [0.876, 6.218, 12.01], [9.304, 9.105, 8.188], [6.905, 5.936, 6.182], [1.547, 9.244, 6.021], [5.449, 5.414, 8.433], [9.769, 4.477, 8.649], [0.288, 3.91, 7.549], [2.596, 6.413, 6.144], [5.388, 3.677, 12.296], [10.462, 9.365, 5.741], [8.207, 9.651, 10.449], [6.982, 0.121, 7.156], [3.456, 5.635, 13.007], [3.927, 4.841, 10.553], [2.14, 1.703, 6.032], [7.637, 0.46, 16.512], [8.95, 8.605, 11.446], [4.805, 9.402, 8.957], [7.857, 9.764, 6.088], [8.848, 3.373, 9.357], [2.256, 8.353, 12.883], [8.753, 5.523, 7.959], [1.642, 5.239, 5.546], [2.782, 1.593, 11.896], [5.622, 3.816, 6.281], [9.032, 7.354, 6.125], [8.516, 5.862, 6.395], [6.711, 2.755, 12.603], [4.952, 2.414, 6.63], [8.957, 2.327, 10.575], [9.152, 8.893, 6.553], [4.192, 6.049, 6.124], [2.104, 0.169, 5.48], [2.278, 7.878, 5.439], [9.487, 4.816, 5.534], [2.976, 1.755, 10.29], [1.61, 0.492, 12.109], [5.515, 5.344, 6.797], [2.284, 7.912, 8.521], [5.206, 9.514, 10.472], [2.138, 6.531, 7.699], [2.01, 1.713, 7.668], [8.885, 10.363, 9.174], [1.183, 9.586, 12.877], [0.42, 6.612, 10.55], [9.225, 4.17, 12.694], [3.814, 0.082, 8.548], [1.738, 9.137, 7.624], [0.216, 5.263, 9.69], [7.433, 2.164, 11.238], [6.099, 6.42, 10.872], [3.903, 1.008, 12.958], [4.724, 1.467, 14.335], [0.465, 4.179, 5.959], [3.65, 2.209, 5.682], [0.236, 5.34, 17.792], [6.384, 10.436, 23.249], [1.136, 3.425, 23.266], [6.435, 8.825, 19.178], [1.136, 10.429, 23.254], [3.58, 6.922, 23.315], [1.328, 8.543, 19.245], [5.009, 3.425, 21.774], [8.824, 3.428, 23.312], [6.384, 3.432, 23.242], [-0.236, 10.43, 21.782], [8.825, 6.932, 23.306], [4.126, 2.726, 15.13], [5.332, 4.554, 17.392], [7.535, 10.646, 19.425], [6.636, 8.502, 15.053], [3.815, 3.267, 17.088], [6.295, 5.015, 19.015], [1.136, 6.932, 23.264], [3.58, 3.42, 23.31], [-0.234, 3.431, 21.791], [1.65, 5.03, 19.16], [7.559, 3.091, 18.699], [9.149, 5.179, 21.497], [3.812, 10.481, 17.676], [1.172, 8.677, 21.302], [2.439, 10.286, 19.15], [5.03, 10.377, 19.635], [2.635, 4.914, 17.169], [6.42, 8.679, 21.297], [9.4, 6.977, 17.69], [9.147, 8.681, 21.491], [-0.073, 7.114, 19.671], [1.175, 5.182, 21.309], [7.678, 8.68, 22.879], [2.428, 1.672, 22.887], [6.245, 1.708, 19.225], [2.567, 6.948, 18.84], [6.422, 5.187, 21.293], [1.3, 1.614, 19.026], [3.579, 10.422, 23.313], [9.214, 6.536, 15.818], [8.825, 10.43, 23.305], [7.675, 1.68, 22.876], [6.419, 1.68, 21.291], [5.506, 9.253, 17.447], [5.658, 6.936, 19.507], [9.148, 1.683, 21.492], [3.892, 1.673, 21.491], [2.582, 3.253, 19.062], [-0.183, 4.529, 13.769], [3.898, 5.176, 21.5], [2.428, 8.672, 22.888], [5.22, 3.422, 19.761], [2.693, 6.83, 16.634], [7.676, 5.179, 22.879], [8.976, 10.558, 18.002], [5.01, 10.426, 21.78], [0.116, 3.559, 19.669], [1.446, 6.359, 14.999], [4.408, 6.844, 15.785], [1.172, 1.684, 21.303], [3.896, 8.673, 21.497], [9.71, 3.776, 16.112], [6.386, 6.931, 23.258], [8.199, 8.534, 18.163], [-0.234, 6.93, 21.788], [5.015, 6.926, 21.785], [2.431, 5.173, 22.893], [9.339, 3.769, 18.037], [4.883, 10.681, 15.305], [2.782, 9.081, 16.559], [2.43, 1.498, 17.252], [6.225, 1.604, 13.645], [0.731, 7.979, 17.254], [-0.043, 10.266, 19.564], [7.801, 8.038, 12.395], [5.005, 1.66, 17.658], [9.597, 1.54, 14.857], [5.97, 6.935, 15.08], [7.252, 6.39, 12.276], [10.2, 9.27, 12.267], [0.997, 9.966, 14.426], [-0.17, 5.29, 15.328], [6.343, 9.887, 16.01], [5.042, 8.901, 12.705], [1.102, 9.33, 16.039], [8.139, 5.538, 18.373], [-0.222, 10.208, 16.601], [1.986, 6.587, 13.26], [6.311, 6.09, 13.673], [-0.462, 1.829, 17.99]]}, "run_times": ["melt and quench of 2 cells with the learned potential PET-MAD, 64 runs (163 atoms): 2,420 to 5,878 s each on 4 vCPUs (AMD EPYC, Intel Xeon).", "r²SCAN relaxation, 127 runs (163 atoms): 106 to 1,000 s each on 16 vCPUs (AMD EPYC, Intel Xeon).", "HSE06 single point, 4 runs (163 atoms): 404 to 1,352 s each on 16 vCPUs (AMD EPYC, Intel Xeon)."]}